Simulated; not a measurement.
{"formula": "Y2Pd4Ga3Ge", "space_group": "P-4m2", "property": "plasma frequency and Fermi velocity", "method": {"name": "r²SCAN", "program": "The DFT code and BoltzTraP2 26.3.1", "known_error": "In our tests on 28 metals, its plasma frequencies missed the measured ones by 13% in the median and were mostly too high, most of all in the magnets Fe and FeSn, at 1.7 and 2.6 times the measured."}, "notes": ["BoltzTraP2 interpolated the bands from 276 irreducible k-points. The sums over the Fermi surface are at 300 K, without spin–orbit coupling. The plasma frequency is Drude's, unscreened. All electrons are taken to have one mean free path λ, which isn't calculated. Correlations that make electrons heavier are left out."], "values": {"plasma_frequency_eV": 4.08, "rms_fermi_velocity_1e5_m_per_s": 4.81, "resistivity_times_mean_free_path_1e-16_ohm_m2": 15.6, "lowest_plasma_frequency_eV": 2.42, "highest_plasma_frequency_eV": 4.69, "resistivity_times_mean_free_path_along_best_axis_1e-16_ohm_m2": 11.6, "resistivity_times_mean_free_path_along_worst_axis_1e-16_ohm_m2": 51.6}, "structure": {"cell": {"a": 4.142, "c": 10.644}, "sites": [["Y", "2g", 0, 0.5, 0.2599], ["Pd", "1a", 0, 0, 0], ["Pd", "1b", 0.5, 0.5, 0], ["Pd", "2g", 0, 0.5, 0.6365], ["Ga", "1c", 0.5, 0.5, 0.5], ["Ga", "2g", 0, 0.5, 0.8666], ["Ge", "1d", 0, 0, 0.5]], "relaxed_in": "r²SCAN", "starting_structure": "a calculated one from the Alexandria database"}, "ground_state": {"method": "r²SCAN", "program": "dft", "energy_above_hull_meV_per_atom": 56, "magnetic_order": "none"}, "notes_on_the_results": {"notes": ["The plasma frequency is 4.69 eV in the ab plane and 2.42 along c, with a root mean square of 4.08. On their own k-mesh, these sums have 0.50 states per eV and atom at the Fermi level.", "The resistivity times λ is 11.6 × 10⁻¹⁶ Ω m² in the ab plane and 51.6 along c, with a harmonic mean of 15.6."]}, "run_times": {"this_property": ["r²SCAN single point with band energies (10 atoms, 256 k-points, bands at 50 k-points): 36 s on 4 vCPUs (Intel Xeon).", "r²SCAN single point with band energies, 4 runs (10 atoms, 256 k-points): from 22 s (bands at 126 k-points) to 48 s (bands at 320 k-points) on 16 vCPUs, summing to 2.1 min.", "BoltzTraP2, band interpolation and Boltzmann transport, 3 runs (10 atoms, 8 bands): from 6 s (50 irreducible k-points) to 7 s (126 irreducible k-points) on 4 vCPUs (Intel Xeon), summing to 19 s.", "Together these used 37 vCPU-minutes."]}}